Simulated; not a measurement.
{"material": "amorphous SiO₂/largely crystalline HfO₂ with an oxide layer of 75% Mo and 25% La", "family": "dipole layers between amorphous silica and largely crystalline hafnia", "design": {"dopant": "Mo", "codopant": "La", "share": 25}, "added_cations_1e14_per_cm2": {"La": 1.81, "Mo": 5.44}, "method": "Learned potentials made this structure. NEP89 quenched the two films, and PET-MAD relaxed them, and then, with every mass set to 25 u, melted the middle of the stack at 5000 K, held it at 3200 K for 4.5 ps, cooled it to 1400 K in 9 ps and then to 100 K, and relaxed it. r²SCAN at 500 eV (PAW, Γ point, dipole correction) then relaxed it for up to 12 steps, towards 0.12 eV/Å. Atoms tagged 0 stayed where the potentials put them, and those tagged 2 moved as one body. The undoped stacks' and crystalline oxides' values were calculated beforehand in the DFT code, with the same PAW files. A threshold shift is the vacuum step of a blank, which is the same stack with a layer of HfO₂, less this stack's.", "check_against_measurements": "This method missed its check: for six elements, differences between mean shifts were 0.32 V off, where 0.25 was allowed and predicting no change gives 0.44. That supports a large change's direction, and not its size. The other quantities are unchecked. No measured shift was compared for Mo.", "limits": "There is no silicon channel, gate metal or fixed charge, and the layer was put at the interface by hand. The potentials have no explicit long-range electrostatics. PET-MAD's energies favour large dipoles more than r²SCAN's do, so it probably exaggerates differences between layers. The slab's free faces can set its gap. The melt's height is fixed by an assumed volume for each oxide, which the added thickness mostly repeats.", "note": "This is one small glass. Its step scatters from glass to glass by 0.6 to 1.2 V, depending on the layer, so only the mean of many is a prediction. A state's shares are as the DFT code divides it among the atoms, and another division would give other shares.", "zero_of_the_shifts": "The blank only adds HfO₂ to HfO₂, which should shift nothing, yet its vacuum step lies 0.26 ± 0.05 V from that of the stack with no layer, for an unknown cause. So the zero of these shifts is unsure by about that much, and those from the blank were mostly more negative than the measured ones.", "threshold_shift_of_all_cells_V": {"mean": -0.326, "standard_error": 0.084, "cells": 125, "mean_from_the_stack_with_no_layer": -0.053}, "r2SCAN": {"vacuum_step_hafnia_less_silica_eV": -1.321, "slab_gap_eV": 2.092, "highest_filled_state_shares": {"O": 0.92, "Si": 0.0, "Hf": 0.03, "La": 0.04, "Mo": 0.0}, "lowest_empty_state_shares": {"O": 0.36, "Si": 0.0, "Hf": 0.04, "La": 0.0, "Mo": 0.59}, "threshold_shift_V": -0.297, "largest_force_left_eV_per_angstrom": 0.092, "dopants": {"La": {"effective_coordination_number": 3.97, "oxygen_bond_angstrom": 2.339, "share_of_its_oxygens_on_Si": 0.22, "share_of_its_oxygens_on_Hf": 0.22}, "Mo": {"effective_coordination_number": 4.2, "oxygen_bond_angstrom": 1.803, "share_of_its_oxygens_on_Si": 0.19, "share_of_its_oxygens_on_Hf": 0.46}}, "Si_O_Si_bridges": 44, "oxygens_on_one_Si": 8, "O_O_bonds": 0}, "structure_from_the_learned_potentials": {"cell_angstrom": [10.5, 10.5, 31.0], "elements": "O O O O O O Si Si O Si Si O Si Si O O O Si O O O O O Si O Si O O O O O O Si O O Si Si Si O Si O O O O Si O O O Si O O Si Si Si O Si O O O Si O Si O O O Si O O O Si O O O Hf O Hf O O Hf O O O O O Hf Hf O O O O O O Hf O Hf O O O O Hf O O O O O O Hf Hf Hf Hf O O Hf O O O Hf Hf O O O Hf O O O Hf Hf Hf O Hf O O O Hf Hf O O Hf O O O O O Hf O La O O O O O La O O Mo O O Mo O O O O O O O Mo O O Mo Mo Mo O O", "tags": "01001011010111000000111110000110010111011001010100001110001000111111111121122112221212221211211211112221111212112222212221212222212112111211211111111111111111111111111111111", "positions_angstrom": [[6.141, 8.973, 7.668], [10.206, 3.936, 12.049], [9.391, 1.949, 9.428], [10.166, 5.298, 6.622], [1.094, 7.758, 10.202], [6.963, 2.756, 8.781], [8.322, 3.204, 9.546], [2.116, 9.632, 12.794], [1.742, 6.793, 5.85], [4.573, 8.858, 10.866], [8.683, 5.002, 7.228], [8.575, 10.471, 11.443], [8.649, 3.83, 12.458], [3.024, 2.945, 16.769], [5.403, 3.307, 6.823], [3.148, 7.397, 8.027], [1.824, 9.548, 8.351], [3.17, 6.574, 6.622], [3.683, 3.306, 8.801], [4.172, 9.455, 9.418], [3.631, 2.226, 11.334], [6.372, 4.732, 15.352], [9.5, 6.94, 11.41], [3.512, 3.56, 10.406], [4.694, 7.258, 10.631], [0.199, 6.823, 6.373], [8.494, 9.266, 6.944], [4.538, 7.1, 5.894], [6.724, 8.22, 5.373], [1.994, 4.134, 10.601], [1.998, 3.326, 13.054], [7.877, 6.436, 7.007], [0.592, 8.653, 8.938], [1.308, 5.983, 12.289], [10.077, 9.801, 9.422], [9.006, 0.38, 9.919], [0.562, 7.289, 11.659], [7.318, 9.714, 12.222], [7.638, 0.006, 9.183], [8.001, 6.656, 11.959], [0.859, 5.046, 17.186], [3.407, 5.007, 6.874], [8.854, 4.558, 8.802], [3.504, 4.352, 16.09], [5.357, 8.448, 6.312], [8.129, 5.324, 12.946], [4.016, 9.436, 6.654], [1.753, 0.652, 12.319], [8.147, 7.855, 6.162], [7.968, 3.675, 6.543], [6.979, 1.038, 6.835], [7.304, 10.127, 7.656], [2.754, 1.912, 12.68], [5.428, 5.861, 10.274], [7.167, 0.217, 13.497], [4.506, 4.257, 7.79], [0.11, 7.644, 7.775], [5.345, 5.358, 8.703], [7.599, 8.117, 12.599], [3.329, 9.028, 8.102], [9.567, 7.525, 5.394], [6.842, 2.643, 7.171], [7.897, 3.429, 11.083], [9.567, 0.425, 14.643], [5.921, 9.605, 11.392], [8.226, 1.198, 14.294], [4.622, 4.626, 10.968], [4.227, 1.857, 16.396], [6.957, 6.157, 10.796], [1.253, 4.37, 12.026], [0.858, 8.574, 12.656], [3.404, 9.1, 11.978], [10.253, 3.549, 25.625], [1.489, 6.56, 21.456], [1.629, 7.845, 19.643], [10.251, 10.239, 24.1], [5.001, 9.121, 23.812], [2.527, 10.368, 16.974], [4.979, 6.607, 21.477], [5.0, 6.399, 23.613], [5.002, 3.869, 23.803], [6.749, 3.55, 25.622], [6.321, 9.095, 18.099], [8.501, 9.124, 23.807], [4.963, 1.424, 21.435], [6.751, 4.988, 24.093], [10.254, 6.355, 25.565], [10.249, 1.106, 25.577], [6.781, 2.444, 21.702], [1.5, 9.119, 23.808], [8.567, 10.133, 20.098], [10.31, 2.758, 22.047], [1.5, 7.647, 25.197], [3.162, 10.49, 21.967], [3.273, 9.187, 20.338], [8.502, 3.874, 23.811], [5.228, 5.226, 20.006], [3.027, 5.79, 18.73], [4.989, 7.144, 15.918], [6.67, 9.146, 20.222], [5.009, 1.148, 23.616], [8.501, 6.402, 23.61], [3.248, 8.795, 25.627], [8.2, 7.71, 19.731], [10.218, 5.269, 22.016], [8.76, 5.024, 20.069], [6.815, 3.873, 20.266], [1.501, 2.4, 25.201], [8.454, 6.613, 21.46], [5.0, 7.648, 25.2], [5.125, 2.782, 19.89], [0.67, 2.354, 19.78], [10.253, 4.986, 24.094], [3.252, 6.352, 25.569], [1.506, 6.396, 23.611], [10.249, 8.796, 25.624], [3.251, 10.233, 24.099], [1.028, 1.164, 18.044], [6.75, 6.356, 25.568], [6.751, 8.797, 25.625], [8.502, 1.154, 23.616], [9.994, 8.68, 19.468], [1.503, 3.867, 23.807], [10.304, 0.159, 21.96], [3.252, 3.547, 25.624], [3.252, 4.985, 24.094], [8.5, 7.652, 25.195], [5.003, 2.402, 25.198], [3.254, 1.105, 25.568], [8.483, 1.095, 21.498], [1.497, 1.147, 23.619], [10.244, 7.71, 21.351], [3.246, 5.252, 21.804], [6.751, 10.239, 24.101], [3.498, 4.075, 19.972], [4.922, 10.449, 20.09], [6.85, 5.197, 21.913], [8.502, 2.401, 25.202], [6.752, 10.459, 21.916], [3.115, 2.535, 21.376], [6.756, 1.107, 25.576], [9.646, 2.101, 17.531], [7.262, 3.696, 18.026], [1.495, 1.261, 21.468], [4.886, 7.967, 19.982], [0.016, 9.022, 15.544], [7.708, 8.914, 15.675], [10.437, 9.992, 17.895], [1.172, 4.846, 20.118], [1.847, 0.132, 19.744], [2.317, 9.692, 14.425], [9.143, 5.488, 16.375], [8.669, 2.633, 20.079], [4.93, 9.786, 15.672], [6.489, 8.171, 16.63], [2.852, 2.99, 18.37], [3.126, 7.774, 21.783], [7.863, 2.103, 17.463], [3.639, 1.371, 13.928], [9.825, 6.983, 15.126], [1.658, 2.189, 16.329], [7.303, 6.741, 17.204], [2.115, 7.495, 16.643], [6.722, 7.75, 21.75], [8.414, 2.681, 13.567], [3.562, 0.305, 15.576], [7.106, 0.964, 18.446], [7.462, 1.694, 15.715], [1.572, 6.493, 17.923], [4.81, 5.427, 15.262], [10.158, 3.81, 20.612], [4.416, 5.595, 13.635], [10.223, 7.195, 18.061]]}, "structure_after_r2SCAN": {"cell_angstrom": [10.5, 10.5, 31.0], "elements": "O O O O O O Si Si O Si Si O Si Si O O O Si O O O O O Si O Si O O O O O O Si O O Si Si Si O Si O O O O Si O O O Si O O Si Si Si O Si O O O Si O Si O O O Si O O O Si O O O Hf O Hf O O Hf O O O O O Hf Hf O O O O O O Hf O Hf O O O O Hf O O O O O O Hf Hf Hf Hf O O Hf O O O Hf Hf O O O Hf O O O Hf Hf Hf O Hf O O O Hf Hf O O Hf O O O O O Hf O La O O O O O La O O Mo O O Mo O O O O O O O Mo O O Mo Mo Mo O O", "tags": "01001011010111000000111110000110010111011001010100001110001000111111111121122112221212221211211211112221111212112222212221212222212112111211211111111111111111111111111111111", "positions_angstrom": [[6.141, 8.973, 7.668], [10.173, 3.98, 11.968], [9.391, 1.949, 9.428], [10.166, 5.298, 6.622], [1.106, 7.756, 10.191], [6.963, 2.756, 8.781], [8.321, 3.203, 9.537], [2.08, 9.679, 12.757], [1.742, 6.793, 5.85], [4.55, 8.863, 10.869], [8.683, 5.002, 7.228], [8.571, 10.478, 11.434], [8.624, 3.883, 12.41], [2.976, 3.012, 16.544], [5.403, 3.307, 6.823], [3.148, 7.397, 8.027], [1.824, 9.548, 8.351], [3.17, 6.574, 6.622], [3.683, 3.306, 8.801], [4.172, 9.455, 9.418], [3.587, 2.251, 11.304], [6.336, 4.849, 15.184], [9.474, 7.003, 11.366], [3.501, 3.589, 10.393], [4.67, 7.261, 10.643], [0.199, 6.823, 6.373], [8.494, 9.266, 6.944], [4.538, 7.1, 5.894], [6.724, 8.22, 5.373], [1.997, 4.207, 10.576], [1.938, 3.356, 13.01], [7.877, 6.436, 7.007], [0.592, 8.653, 8.938], [1.259, 6.018, 12.292], [10.077, 9.801, 9.422], [9.008, 0.381, 9.915], [0.535, 7.322, 11.642], [7.287, 9.758, 12.196], [7.638, 0.006, 9.183], [7.984, 6.715, 11.932], [0.662, 5.146, 16.889], [3.407, 5.007, 6.874], [8.854, 4.558, 8.802], [3.446, 4.421, 15.874], [5.357, 8.448, 6.312], [8.118, 5.374, 12.905], [4.016, 9.436, 6.654], [1.704, 0.684, 12.251], [8.147, 7.855, 6.162], [7.968, 3.675, 6.543], [6.979, 1.038, 6.835], [7.304, 10.127, 7.656], [2.693, 1.946, 12.631], [5.418, 5.875, 10.27], [7.104, 0.314, 13.421], [4.506, 4.257, 7.79], [0.11, 7.644, 7.775], [5.345, 5.358, 8.703], [7.572, 8.164, 12.583], [3.329, 9.028, 8.102], [9.567, 7.525, 5.394], [6.842, 2.643, 7.171], [7.861, 3.448, 11.058], [9.509, 0.524, 14.566], [5.894, 9.624, 11.372], [8.161, 1.278, 14.234], [4.633, 4.623, 10.952], [4.211, 1.935, 16.305], [6.947, 6.2, 10.772], [1.223, 4.415, 11.986], [0.822, 8.621, 12.617], [3.377, 9.122, 11.973], [10.066, 3.752, 25.338], [1.31, 6.755, 21.167], [1.458, 7.997, 19.365], [10.064, 10.442, 23.813], [4.815, 9.324, 23.526], [2.496, 10.442, 16.938], [4.8, 6.8, 21.184], [4.814, 6.602, 23.326], [4.815, 4.072, 23.516], [6.562, 3.752, 25.336], [6.205, 9.285, 17.843], [8.314, 9.327, 23.52], [4.782, 1.6, 21.145], [6.564, 5.19, 23.806], [10.067, 6.558, 25.278], [10.062, 1.308, 25.29], [6.604, 2.632, 21.411], [1.313, 9.322, 23.521], [8.424, 10.282, 19.863], [10.089, 2.954, 21.775], [1.314, 7.85, 24.91], [2.986, 10.678, 21.686], [3.09, 9.364, 20.044], [8.315, 4.077, 23.524], [5.048, 5.401, 19.734], [2.851, 5.916, 18.44], [4.87, 7.235, 15.629], [6.505, 9.334, 19.935], [4.822, 1.351, 23.329], [8.314, 6.604, 23.324], [3.061, 8.998, 25.34], [8.03, 7.88, 19.451], [10.046, 5.446, 21.73], [8.578, 5.196, 19.796], [6.632, 4.054, 19.993], [1.314, 2.603, 24.915], [8.27, 6.8, 21.173], [4.814, 7.851, 24.913], [4.939, 2.96, 19.603], [0.514, 2.557, 19.529], [10.066, 5.188, 23.807], [3.065, 6.555, 25.282], [1.319, 6.599, 23.324], [10.063, 8.999, 25.337], [3.064, 10.436, 23.812], [0.901, 1.334, 17.8], [6.564, 6.558, 25.281], [6.565, 9.0, 25.339], [8.315, 1.357, 23.329], [9.837, 8.84, 19.196], [1.316, 4.07, 23.52], [10.127, 0.356, 21.694], [3.066, 3.749, 25.337], [3.065, 5.188, 23.807], [8.314, 7.854, 24.908], [4.816, 2.604, 24.911], [3.067, 1.307, 25.281], [8.306, 1.278, 21.212], [1.31, 1.35, 23.332], [10.064, 7.891, 21.078], [3.048, 5.439, 21.505], [6.565, 10.442, 23.814], [3.321, 4.247, 19.699], [4.732, 10.629, 19.808], [6.667, 5.39, 21.631], [8.315, 2.604, 24.915], [6.562, 10.659, 21.624], [2.937, 2.721, 21.104], [6.569, 1.31, 25.289], [9.545, 2.268, 17.297], [7.114, 3.866, 17.773], [1.317, 1.45, 21.205], [4.709, 8.146, 19.688], [-0.106, 9.052, 15.392], [7.602, 9.01, 15.459], [10.301, 10.16, 17.66], [0.939, 5.087, 19.794], [1.638, 0.302, 19.511], [2.245, 9.768, 14.383], [8.89, 5.582, 16.079], [8.501, 2.798, 19.775], [4.862, 9.846, 15.526], [6.332, 8.331, 16.385], [2.648, 3.105, 18.122], [2.954, 7.966, 21.499], [7.748, 2.246, 17.354], [3.592, 1.417, 13.863], [9.63, 7.052, 14.858], [1.672, 2.185, 16.028], [7.105, 6.892, 16.989], [1.928, 7.561, 16.349], [6.54, 7.942, 21.465], [8.384, 2.771, 13.547], [3.488, 0.377, 15.514], [6.933, 1.158, 18.362], [7.354, 1.755, 15.631], [1.368, 6.579, 17.64], [4.753, 5.502, 15.051], [9.983, 3.995, 20.33], [4.397, 5.609, 13.414], [10.066, 7.369, 17.761]]}, "run_times": ["melt and quench of 2 cells with the learned potential PET-MAD, 64 runs (173 atoms): 2,351 to 5,609 s each on 4 vCPUs (AMD EPYC, Intel Xeon).", "r²SCAN relaxation, 127 runs (173 atoms): 161 to 933 s each on 16 vCPUs (AMD EPYC, Intel Xeon).", "HSE06 single point, 4 runs (173 atoms): 524 to 1,061 s each on 16 vCPUs (AMD EPYC, Intel Xeon)."]}